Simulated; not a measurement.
{"formula": "KNiGa2(PO4)3·2H2O", "space_group": "C2/c", "property": "Bader charges", "method": {"name": "r²SCAN+U (U = 2.4 eV on Ni), with Bader's analysis of the density", "program": "our DFT code", "known_error": "In our tests on over 100 crystals, our DFT code's and VASP's mean charges of an element differed by 0.01 e in the median, and by about 0.3 e at most, in perchlorates, where our DFT code's match a calculation with all the electrons."}, "notes": ["Sites are numbered by element in the order of the structure's list, and are given only where an element's atoms differ by 0.05 e or more.", "A Bader charge is not an oxidation state: in a salt it's usually smaller, and in an alloy it also counts how the atoms share the space.", "Our own script averages the atoms' charges, and gives any maximum of the density on a bond between two like atoms of a non-metal or metalloid to those atoms.", "The remaining notes are on the crystal's structure and ground state.", "In our tests on oxides of divalent Mn or Ni, the gap in r²SCAN with a U was mostly too narrow, by up to 1.8 eV.", "r²SCAN+U can choose the wrong magnetic order, or give one to a crystal that really has none."], "caution": "The crystal's structure or ground state is in some doubt; see the notes after the results.", "values": {"mean_charges_e": {"K": 0.91, "Ni": 1.42, "Ga": 2.09, "H": 0.63, "P": 3.88, "O": -1.48}, "charges_of_unlike_sites_e": {"O1": -1.52, "O2": -1.51, "O3": -1.54, "O4": -1.24, "O5": -1.5, "O6": -1.53, "O7": -1.52}, "mean_basin_volumes_Å3": {"K": 22.2, "Ni": 9.2, "Ga": 7.7, "H": 1.9, "P": 2.8, "O": 15.7}}, "structure": {"cell": {"a": 13.237, "b": 10.138, "c": 8.839, "beta": 107.56}, "sites": [["K", "4e", 0, 0.1356, 0.25], ["Ni", "4e", 0, 0.7748, 0.25], ["Ga", "8f", 0.172, 0.4248, 0.5687], ["H", "8f", 0.1403, 0.2763, 0.0462], ["H", "8f", 0.1436, 0.128, 0.9975], ["P", "4e", 0, 0.5014, 0.25], ["P", "8f", 0.2095, 0.1265, 0.6806], ["O", "8f", 0.0576, 0.4086, 0.3852], ["O", "8f", 0.0737, 0.4007, 0.7004], ["O", "8f", 0.099, 0.1005, 0.6905], ["O", "8f", 0.0966, 0.2037, 0.9878], ["O", "8f", 0.2049, 0.4098, 0.1606], ["O", "8f", 0.2243, 0.0426, 0.5433], ["O", "8f", 0.2372, 0.2716, 0.6591]], "relaxed_in": "r²SCAN+U (U = 2.4 eV on Ni)", "starting_structure": "a measured one from the Crystallography Open Database"}, "ground_state": {"method": "r²SCAN+U", "program": "our DFT code", "energy_above_hull_meV_per_atom": 0, "magnetic_order": "ferromagnetic", "kind_of_order_is_decided_in_this_method": false}, "notes_on_the_results": {"notes": ["The remaining notes are on the crystal's structure and ground state.", "The magnetic order is undecided, since the lowest states are too close to rank with confidence.", "The gap depends on the order: in r²SCAN+U and on the same k-points, another state, with opposed spins and no net moment, has a gap that is 0.06 eV wider."]}, "run_times": {"this_property": ["Our DFT code, r²SCAN+U single point with Bader charges (50 atoms, 84 k-points, spin-polarised): 2.0 min on 16 vCPUs (AMD EPYC)."]}}